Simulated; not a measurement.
{"step": "Mo(CH2CHCH2)Cp(CO)2* → MoCp(CO)2* + CH2CHCH2*", "covered_by": "O*, 18 in the cell, or 10.8 a nm²", "abbreviations": {"Cp": "cyclopentadienyl, C5H5"}, "face": "Mo(321)", "about": "Part of a network of reactions for the thermal atomic layer deposition of Mo on itself. The slab was cut from the crystal at rev-vdW-DF2's lattice (a = 3.149 Å), and is 8.2 Å thick, with its lowest 45% of atoms held. It has narrow (110) terraces, between close-packed steps. In rev-vdW-DF2's tests of this slab with Cl, CO and an adatom, a finer k-mesh than the energies' moved an energy of adsorption by up to 0.02 eV (0.9%), a wider cell (where the site was the same) by 0.010 eV (0.5%), and more held layers by 0.007 eV (0.4%), where the percentages are of those energies' mean size.", "method": "Plane-wave PAW DFT in our DFT code. rev-vdW-DF2 made the structures and vibrations, from starts that learned potentials proposed, and r²SCAN+rVV10, optB88-vdW and RPBE are single points on those structures. optB88-vdW is close kin to rev-vdW-DF2, so their agreement shows little. RPBE has no dispersion, so it binds large fragments too weakly, to the slab and to each other. A star marks what is adsorbed. Energies are electronic, with no zero-point energy unless they say so. PET-MAD ran with D3 dispersion. The slab is Mo99, with its lowest 45 atoms held, in a cell of 1.67 nm² by 27.5 Å, with a dipole correction. Its k-mesh is 2×2 shifted for structures and 2×2 shifted for energies, which are extrapolated from a Gaussian smearing of 0.2 eV. Each energy had a search for lower electronic states. rev-vdW-DF2's also tested for a magnet, and the other methods have spin only where it found one. In a bond or a structure the slab's atoms are marked (s) and the layer's (l), and z is from the slab's highest atom under the layer alone. Atoms count as bonded within 1.22 times the sum of their covalent radii plus 0.1 Å, and hollows of different stacking aren't told apart. Wavenumbers are with the slab held still, so by the reduced mass the stretch of a bond to one of its atoms is too low, by up to about half where that atom is much the lighter. The layer is held still too, so the stretch of a heavy atom's bond to one of its light atoms can be several times too low. The layer's copies are spectators, and whatever the equation names is added to them. Every structure has that same count, which stay whole on the slab but are arranged anew, and its energy is taken against the layer alone, as its own search arranged it, which needn't be the lowest way. What is added can squeeze the spectators into the rest of a small cell, which can cost more than on a wide face at this coverage. Only a metal atom that is added, bare or in a complex, may bond to spectators, and not if one of its ligands is their like. Any other bond to one counts as another species, and so as another step. Whether such a layer would form, or last at a process's temperature, isn't tested here. Each reactant and product is at its lowest found, in a cell of its own with the whole layer. But Mo(CH2CHCH2)Cp(CO)2* was sought by landing the free molecule, so a lower form may lie behind a barrier. A path may pass through such a form, and the values still count from the given one.", "the_layer_alone_in_rev-vdW-DF2": {"copies_by_their_bonds": {"O to 3 Mo": 18}}, "search": "The learned potential PET-MAD began 32 scans, tried tops in 80 further arrangements of the spectators, and refined the lowest. A further search put DFT's top on the clean face among the spectators. Another search began from a low pose of Mo(CH2CHCH2)Cp(CO)2* that DFT had relaxed. DFT tried only the lowest few paths, and a lower one may exist. Moves between sites, of the spectators too, are taken to be faster than the step.", "known_errors": ["Against 15 barriers of small molecules on Ru, Rh, Ir and NiAl, derived from measurements (three are those of functionals that match molecular beams, one of them RPBE), the mean absolute error was 0.41 eV (46% of the mean size) in rev-vdW-DF2, 0.50 (55%) in r²SCAN+rVV10, 0.35 (39%) in optB88-vdW and 0.16 (18%) in RPBE. On average rev-vdW-DF2 put the 7 from the gas 0.56 eV (77%) too low, the 5 splittings on the surface 0.29 eV (31%) too low and the 3 recombinations 0.28 eV (22%) too high. In rev-vdW-DF2, 29 differences between them of over 0.2 eV (0.87 on average) were 58% off, and 86% had the right sign. So rev-vdW-DF2 missed our pass mark (0.2 eV and 25%, with differences under 50% off and 85% right in sign). RPBE met it. Trends between faces are barely tested. No measured case had a halogen, a precursor or a large ligand, or was on Mo or a silicide.", "In all 26 whole reactions that were checked against tabulated enthalpies (of metal halides, carbonyls and RuO₄), all four methods put the way from the gaseous precursor to the film too far uphill, by a mean 1.6 to 1.9 eV a molecule (47% to 57% of the mean size). Their spread doesn't show this error, and how it's shared among the steps is unknown.", "That check is of clean faces. Among spectators only two values were checked, water's binding among O on Ru and CO's barrier to burning among O on Rh (with 0.44 of a layer, against the measured 0.5), and the mean absolute error was 0.18 eV (20% of the mean size) in rev-vdW-DF2, 0.33 (37%) in r²SCAN+rVV10, 0.18 (21%) in optB88-vdW and 0.27 (30%) in RPBE. These are too few for a pass.", "A lower arrangement may exist. A fragment that is no step's reactant has seldom had such a start.", "Of 161 random states and tops on covered faces, a search twice as long from another seed found one lower by over 0.1 eV for 29 (18%), by 1.12 eV at most, and only a higher one for 25. It found one for 1 of the 2 that had none.", "In 14 random cases with no spin in the narrower cells, VASP's r²SCAN+rVV10 gave the saddles' heights over their two ends within 0.008 eV of this program's on average (1.0% of their mean size), and 0.04 eV at worst."], "outcome": "The top is a saddle that was converged on DFT's forces, with a negative curvature along its mode. DFT relaxations from its two sides gave the structures before and after it. Those could stop at 0.05 eV/Å, so either may be a shelf and no true minimum. It's the highest point of a path of several stages, not all of which DFT followed. The reactants are still whole on both sides of this saddle, so it only changes how they're bound. ", "top_above_the_reactants_eV": {"covered": {"rev-vdW-DF2": 1.65, "r²SCAN+rVV10": 1.74, "optB88-vdW": 1.56, "RPBE": 1.88, "range": "0.32 eV, 19% of their mean size (0.18 eV without RPBE)"}, "clean": {"rev-vdW-DF2": 0.64, "r²SCAN+rVV10": 0.64, "optB88-vdW": 0.6, "RPBE": 0.71}}, "top_above_the_free_molecule_eV": {"covered": {"rev-vdW-DF2": 0.81, "r²SCAN+rVV10": 0.7, "optB88-vdW": 0.5, "RPBE": 2.18, "range": "1.68 eV, 160% of their mean size (0.31 eV without RPBE)", "signs": "agree"}, "clean": {"rev-vdW-DF2": -5.05, "r²SCAN+rVV10": -5.72, "optB88-vdW": -4.58, "RPBE": -1.65}}, "rise_of_the_top_from_the_clean_face_eV": {"rev-vdW-DF2": 5.86, "r²SCAN+rVV10": 6.42, "optB88-vdW": 5.08, "RPBE": 3.82, "range": "2.60 eV, 49% of their mean size (1.34 eV without RPBE)", "signs": "agree"}, "rates": {"about": "By transition-state theory, at kT/h over the highest in free energy of the top and the two sides, with no tunnelling, diffusion or count of equivalent paths. Where two fragments meet, a constant is per site, and is to be multiplied by both coverages. The adsorbate's atoms vibrate harmonically on a rigid slab, with imaginary modes and those under 50 cm⁻¹ raised to that, which understates the entropy of what is loosely bound. They leave out the layer's own vibrations and the entropy of its arrangements. The products apart have no energy here, so no rise to them is counted.", "°C": [200, 300, 400], "forward": {"rev-vdW-DF2_zero_point_change_to_the_top_eV": -0.05, "rev-vdW-DF2_prefactor_over_the_top_at_300_°C_per_s": "6.5e+12", "log10_rate_constant_per_s": {"rev-vdW-DF2": [-4.3, -1.2, 0.9], "r²SCAN+rVV10": [-5.3, -2.0, 0.2], "optB88-vdW": [-3.3, -0.5, 1.6], "RPBE": [-6.8, -3.3, -0.8], "range": [3.5, 2.8, 2.4], "range_without_RPBE": [2.0, 1.5, 1.4]}}, "from_the_gas": {"about": "Of an ideal gas that is trapped at every collision, and then either leaves or takes this step, on 15 sites a nm². It assumes a free way to where the path begins, which may be a ready hole in the layer, so the real chance may be orders of magnitude lower.", "collisions_per_site_and_s_at_10_Pa": [5000.0, 4600.0, 4200.0], "log10_chance_per_collision_if_the_way_in_is_free": {"rev-vdW-DF2": [-14.3, -12.6, -11.4], "r²SCAN+rVV10": [-13.2, -11.7, -10.6], "optB88-vdW": [-11.0, -9.9, -9.1], "RPBE": [-28.9, -24.6, -21.6], "range": [17.9, 14.7, 12.5], "range_without_RPBE": [3.3, 2.7, 2.3]}}}, "in_rev-vdW-DF2": {"apart": {"Mo(CH2CHCH2)Cp(CO)2*": "O to 1 Mo"}, "along_the_path": {"before": {"eV_against_the_top_on_the_structures_mesh": -1.7, "parting_Mo1–C7_Å": 2.34, "bonded": "O to 1 Mo"}, "top": {"eV_against_the_top_on_the_structures_mesh": 0.0, "parting_Mo1–C7_Å": 2.26, "bonded": "no bond to the slab"}, "after": {"eV_against_the_top_on_the_structures_mesh": -0.67, "parting_Mo1–C7_Å": 2.4, "bonded": "Mo to 2 Mo; Mo to a spectator's O"}}, "at_the_top": {"bonds_to_the_slab_Å": "none, and the nearest contact is 2.98 Å", "own_bonds_Å": {"C2–C5": 1.35, "Mo1–C7": 2.26, "C5–C7": 1.46, "Mo1–C10": 2.28, "Mo1–C12": 2.4, "C10–C12": 1.43, "Mo1–C14": 2.44, "C12–C14": 1.41, "Mo1–C16": 2.33, "C14–C16": 1.43, "Mo1–C18": 2.26, "C10–C18": 1.43, "C16–C18": 1.43, "Mo1–C20": 2.0, "C20–O21": 1.16, "Mo1–C22": 1.94, "C22–O23": 1.16}, "bader_charge_e": 0.3, "bader_charges_e": {"Mo1": 1.32, "C2": -0.04, "C5": -0.04, "C7": -0.22, "C10": -0.12, "C12": -0.1, "C14": -0.1, "C16": -0.13, "C18": -0.13, "C20": 0.76, "O21": -1.1, "C22": 0.82, "O23": -1.12}, "work_function_eV": {"the_layer_alone": 5.27, "with_it": 4.9}, "wavenumbers_cm-1": "36i 23 32 37 59 81 88 89 92 111 120 133 138 170 215 296 337 380 383 423 441 462 477 500 525 564 586 597 629 727 782 811 813 829 840 885 885 912 933 962 991 1004 1005 1015 1044 1051 1110 1179 1243 1278 1348 1355 1384 1407 1419 1432 1568 1907 1946 2972 3036 3042 3056 3122 3133 3138 3148 3153 3162", "to_the_nearest_spectators_Å": ["H6–O(l) 2.34", "H8–O(l) 2.57", "H17–O(l) 2.77"], "structure_Å": "Mo1 0.00 0.00 3.41; C2 -3.75 -0.88 3.20; H3 -4.03 -0.79 4.25; H4 -4.28 -1.62 2.60; C5 -2.80 -0.09 2.65; H6 -2.60 -0.22 1.58; C7 -2.05 0.96 3.33; H8 -1.86 1.83 2.69; H9 -2.46 1.26 4.30; C10 0.80 1.43 5.00; H11 0.32 1.49 5.97; C12 0.57 2.29 3.88; H13 -0.15 3.10 3.84; C14 1.43 1.89 2.83; H15 1.49 2.36 1.85; C16 2.20 0.78 3.28; H17 2.96 0.25 2.72; C18 1.83 0.50 4.64; H19 2.28 -0.25 5.28; C20 0.54 -1.92 3.36; O21 0.87 -3.02 3.56; C22 -0.92 -0.86 4.88; O23 -1.41 -1.32 5.84; O(l) -3.02 -2.14 0.31; O(l) -3.42 2.31 0.70; O(l) 3.02 -1.70 0.75"}}, "notes": ["Mo(CH2CHCH2)Cp(CO)2* is bound differently on the clean face (Mo to 6 Mo; C to 3 Mo (×3); H to 1 Mo (×3); C to 1 Mo (×6); C to 2 Mo; O to 1 Mo (×2)), so the two faces' values are of unlike states.", "On the clean face, the reactants are still whole on both sides of the saddle, so it only changes how they're bound.", "The two faces' tops are bound in unlike ways, so their difference includes a change of path.", "In RPBE the reactant lies above the free molecule at this structure, so barriers and rates from that state mean little there."], "doubts": ["Some of these results are doubtful; see the notes after them."], "notes_on_the_results": {"doubts": ["In rev-vdW-DF2 1 of 5 starts of Mo(CH2CHCH2)Cp(CO)2* didn't stay as they were. The lowest of those became Mo(CH2CHCH2)(CO)2* + (Cp)*, 2.06 eV above the given state, which may be short-lived.", "On PET-MAD 8 of 56 starts of Mo(CH2CHCH2)Cp(CO)2* broke up, so it may split where it reaches the slab, as most of those starts put it in a ready hole in the layer. Its state is only the lowest that stayed whole.", "Mo(CH2CHCH2)Cp(CO)2* on the clean face has a ring that lies on the slab, and holds its Mo by only one carbon, so it's well on the way to splitting.", "In rev-vdW-DF2 1 of 5 starts of Mo(CH2CHCH2)Cp(CO)2* on the clean face didn't stay as they were. The lowest of those became MoCp(CO)2* + CH2CHCH2*, 0.60 eV above the given state, which may be short-lived."]}, "run_times": ["a search for a fragment's layers with the learned potential PET-MAD (139 atoms): 3,742 s on 16 vCPUs (AMD EPYC).", "anneals by molecular dynamics, and relaxations with a learned potential, and not DFT (117 atoms): 138 s on one shared H100.", "relaxations with a learned potential, and not DFT (117 atoms): 1 s on one shared H100.", "rev-vdW-DF2 relaxation of a slab in our DFT code, 4 runs (117 atoms): 170 to 453 s each on 16 vCPUs (AMD EPYC, Intel Xeon).", "rev-vdW-DF2 single point on a slab in our DFT code, with a search for lower electronic states, 4 runs (117 to 140 atoms): 123 to 1,206 s each on 16 vCPUs (AMD EPYC, Intel Xeon).", "a search for a fragment's poses with the learned potential PET-MAD (122 atoms): 4,320 s on 16 vCPUs (Intel Xeon).", "a search for a step's saddles with the learned potential PET-MAD, 4 runs (122 to 140 atoms): 1,677 to 6,842 s each on 16 vCPUs (AMD EPYC, Intel Xeon).", "a search for a fragment's poses among spectators with the learned potential PET-MAD (140 atoms): 3,050 s on 16 vCPUs (Intel Xeon).", "rev-vdW-DF2 search for a saddle and its ends in our DFT code, with the learned potential PET-MAD choosing the steps, 2 runs (140 atoms): 8,888 to 19,049 s each on 16 vCPUs (AMD EPYC, Intel Xeon).", "r²SCAN+rVV10 single point on a slab in our DFT code, with a search for lower electronic states, 2 runs (117 to 140 atoms): 620 to 681 s each on 16 vCPUs (AMD EPYC, Intel Xeon).", "optB88-vdW single point on a slab in our DFT code, with a search for lower electronic states, 2 runs (117 to 140 atoms): 109 to 139 s each on 16 vCPUs (Intel Xeon).", "RPBE single point on a slab in our DFT code, with a search for lower electronic states, 2 runs (117 to 140 atoms): 69 to 71 s each on 16 vCPUs (AMD EPYC).", "rev-vdW-DF2 relaxation of a held top in our DFT code, with the learned potential PET-MAD choosing the steps (140 atoms): 471 s on 16 vCPUs (AMD EPYC).", "rev-vdW-DF2 force constants of an adsorbate by finite differences in our DFT code, 4 runs (140 atoms): 1,595 to 2,480 s each on 16 vCPUs (AMD EPYC, Intel Xeon)."]}